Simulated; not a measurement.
{"material": "amorphous Hf₀.₅Pr₀.₅O₁.₂₇N₀.₃₂ on GaN", "family": "amorphous insulators on GaN and silicon carbide", "design": {"channel": "GaN", "host": "Hf", "guest": "Pr", "share": 0.5, "nitrogen": 0.2}, "what": "one periodic stack of amorphous Hf₀.₅Pr₀.₅O₁.₂₇N₀.₃₂ and GaN(0001), with two interfaces", "formula": "Ga120Hf20Pr20H18N134O58", "method": "Quenched from the melt with the learned potential PET-MAD, and partly relaxed in r²SCAN (our DFT code) with the channel's inner planes held. The barriers use this stack's line-up, HSE06 edges for the channel, and dielectric-dependent PBE0 edges for the vibrating glass. The channel is two mirrored halves, whose backs are capped with hydrogen and face each other across a gap.", "check_against_measurements": {"summary": "Barriers for holes were compared with 18 photoemission values from three groups, mostly of simple oxides on GaN. A change of insulator within one group's values was 0.63 eV off, against 1.03 eV for predicting no change, but among the metal oxides alone it was hardly better than predicting no change. Barriers for electrons failed the same check (1.6 eV off, no better than no change), and oxynitrides, the interface's own dipole and the other properties are unchecked.", "properties": {"barrier for holes": {"bar": "missed, with an error in a change of 0.63 eV, where 0.5 was allowed and predicting no change gives 1.03", "least_change_taken_as_resolved": "0.65 eV"}}, "failed": {"barrier for electrons": "an error in a change of 1.63 eV, against a bar of 0.50 and 1.60 for predicting no change"}}, "known_limit": "Against 12 measured cases on GaN and SiC, ten of this method's conduction edges were within about 0.8 eV, as often high as low. MgO's was about 3 eV too low, and that of an oxide of Al and Ti 1.5 eV too high. So a change in the barrier for electrons between insulators was no better than predicting none. Where our DFT code holds a lanthanide's 4f shell in the core, it uses pslibrary's PAW files with an added f projector. That projector was set by agreement with VASP, so a repeat in VASP isn't wholly independent.", "caveats": ["The learned potential treated Pr as La. DFT has Pr with its 4f shell in the core, so the edges leave out any 4f levels.", "By our own rule, a cell is partly crystallised if its cations' strongest Bragg peak is over half a perfect crystal's. Glassy ones have 0.15 to 0.4 of it, and some lie between.", "The hybrid's gaps of these glasses can miss those of real films by about 2 eV either way. Silica's is 9.9 eV against a measured 8.9 (Afanas'ev and Stesmans, 2000), and MgO's barriers on GaN are 2.3 eV for holes and 0.1 for electrons, against a measured 1.2 and 2.8 (Supardan and colleagues, 2019)."], "against_photoemission": "This very pair wasn't compared. In the check's HfO₂ on GaN, the barrier for holes is 0.31 eV above the median of 2 series of measurements (whose values span 1.3 eV). Nitrogen moves the valence edge, and this design may miss by another amount.", "quench_ps": 13.8, "partly_crystallised": false, "strongest_bragg_peak_of_the_cations": 0.457, "barriers_ev": {"electrons": 1.342, "holes": -0.221}, "r2scan_gap_at_one_k_point_ev": 1.17, "largest_force_left_ev_angstrom": 0.111, "structure_from_learned_potential": {"lattice_angstrom": [[9.567, 5.524, 0.0], [-9.567, 5.524, 0.0], [0.0, 0.0, 47.159]], "sites_fractional": [["Ga", 0.9963, 0.5047, 0.5981], ["Ga", 0.1729, 0.8334, 0.5942], ["Ga", 0.9944, 0.0021, 0.5943], ["Ga", 0.1685, 0.3352, 0.6002], ["Ga", 0.3266, 0.6606, 0.597], ["Ga", 0.3333, 0.1681, 0.5881], ["Ga", 0.4913, 0.4999, 0.5937], ["Ga", 0.6589, 0.8306, 0.5873], ["Ga", 0.4988, 0.9966, 0.5981], ["Ga", 0.6562, 0.3282, 0.5974], ["Ga", 0.8164, 0.6511, 0.5952], ["Ga", 0.8314, 0.1697, 0.5872], ["N", 0.163, 0.6642, 0.5812], ["N", 0.3382, 0.0027, 0.581], ["N", 0.1633, 0.1663, 0.5818], ["N", 0.3243, 0.495, 0.5808], ["N", 0.493, 0.8312, 0.5811], ["N", 0.497, 0.336, 0.5799], ["N", 0.6613, 0.6656, 0.5801], ["N", 0.8276, 0.9993, 0.5799], ["N", 0.6614, 0.1639, 0.5819], ["N", 0.8246, 0.4912, 0.5817], ["N", 0.9935, 0.8286, 0.5839], ["N", 0.0012, 0.336, 0.5835], ["Ga", 0.1662, 0.6655, 0.5402], ["Ga", 0.334, 0.999, 0.5392], ["Ga", 0.1657, 0.1682, 0.5396], ["Ga", 0.3318, 0.4995, 0.5402], ["Ga", 0.4963, 0.8326, 0.5394], ["Ga", 0.5014, 0.3352, 0.5388], ["Ga", 0.6663, 0.6648, 0.5385], ["Ga", 0.8337, 0.9998, 0.5377], ["Ga", 0.6635, 0.1665, 0.5396], ["Ga", 0.8329, 0.4983, 0.5405], ["Ga", 0.9992, 0.8318, 0.5408], ["Ga", 0.0038, 0.3373, 0.5403], ["N", 0.0, 0.5, 0.5263], ["N", 0.1667, 0.8333, 0.5263], ["N", 0.0, 0.0, 0.5263], ["N", 0.1667, 0.3333, 0.5263], ["N", 0.3333, 0.6667, 0.5263], ["N", 0.3333, 0.1667, 0.5263], ["N", 0.5, 0.5, 0.5263], ["N", 0.6667, 0.8333, 0.5263], ["N", 0.5, 0.0, 0.5263], ["N", 0.6667, 0.3333, 0.5263], ["N", 0.8333, 0.6667, 0.5263], ["N", 0.8333, 0.1667, 0.5263], ["Ga", 0.0, 0.5, 0.4848], ["Ga", 0.1667, 0.8333, 0.4848], ["Ga", 0.0, 0.0, 0.4848], ["Ga", 0.1667, 0.3333, 0.4848], ["Ga", 0.3333, 0.6667, 0.4848], ["Ga", 0.3333, 0.1667, 0.4848], ["Ga", 0.5, 0.5, 0.4848], ["Ga", 0.6667, 0.8333, 0.4848], ["Ga", 0.5, 0.0, 0.4848], ["Ga", 0.6667, 0.3333, 0.4848], ["Ga", 0.8333, 0.6667, 0.4848], ["Ga", 0.8333, 0.1667, 0.4848], ["N", 0.1667, 0.6667, 0.4712], ["N", 0.3333, 1.0, 0.4712], ["N", 0.1667, 0.1667, 0.4712], ["N", 0.3333, 0.5, 0.4712], ["N", 0.5, 0.8333, 0.4712], ["N", 0.5, 0.3333, 0.4712], ["N", 0.6667, 0.6667, 0.4712], ["N", 0.8333, 1.0, 0.4712], ["N", 0.6667, 0.1667, 0.4712], ["N", 0.8333, 0.5, 0.4712], ["N", 0.0, 0.8333, 0.4712], ["N", 1.0, 0.3333, 0.4712], ["Ga", 0.1667, 0.6667, 0.4297], ["Ga", 0.3333, 1.0, 0.4297], ["Ga", 0.1667, 0.1667, 0.4297], ["Ga", 0.3333, 0.5, 0.4297], ["Ga", 0.5, 0.8333, 0.4297], ["Ga", 0.5, 0.3333, 0.4297], ["Ga", 0.6667, 0.6667, 0.4297], ["Ga", 0.8333, 1.0, 0.4297], ["Ga", 0.6667, 0.1667, 0.4297], ["Ga", 0.8333, 0.5, 0.4297], ["Ga", 0.0, 0.8333, 0.4297], ["Ga", 1.0, 0.3333, 0.4297], ["N", 0.0, 0.5, 0.4162], ["N", 0.1667, 0.8333, 0.4162], ["N", 0.0, 0.0, 0.4162], ["N", 0.1667, 0.3333, 0.4162], ["N", 0.3333, 0.6667, 0.4162], ["N", 0.3333, 0.1667, 0.4162], ["N", 0.5, 0.5, 0.4162], ["N", 0.6667, 0.8333, 0.4162], ["N", 0.5, 0.0, 0.4162], ["N", 0.6667, 0.3333, 0.4162], ["N", 0.8333, 0.6667, 0.4162], ["N", 0.8333, 0.1667, 0.4162], ["Ga", 0.0, 0.5, 0.3747], ["Ga", 0.1667, 0.8333, 0.3747], ["Ga", 0.0, 0.0, 0.3747], ["Ga", 0.1667, 0.3333, 0.3747], ["Ga", 0.3333, 0.6667, 0.3747], ["Ga", 0.3333, 0.1667, 0.3747], ["Ga", 0.5, 0.5, 0.3747], ["Ga", 0.6667, 0.8333, 0.3747], ["Ga", 0.5, 0.0, 0.3747], ["Ga", 0.6667, 0.3333, 0.3747], ["Ga", 0.8333, 0.6667, 0.3747], ["Ga", 0.8333, 0.1667, 0.3747], ["N", 0.1667, 0.6667, 0.3611], ["N", 0.3333, 1.0, 0.3611], ["N", 0.1667, 0.1667, 0.3611], ["N", 0.3333, 0.5, 0.3611], ["N", 0.5, 0.8333, 0.3611], ["N", 0.5, 0.3333, 0.3611], ["N", 0.6667, 0.6667, 0.3611], ["N", 0.8333, 1.0, 0.3611], ["N", 0.6667, 0.1667, 0.3611], ["N", 0.8333, 0.5, 0.3611], ["N", 0.0, 0.8333, 0.3611], ["N", 1.0, 0.3333, 0.3611], ["H", 0.3333, 1.0, 0.3395], ["H", 0.1667, 0.1667, 0.3395], ["H", 0.3333, 0.5, 0.3395], ["H", 0.5, 0.8333, 0.3395], ["H", 0.6667, 0.6667, 0.3395], ["H", 0.6667, 0.1667, 0.3395], ["H", 0.8333, 0.5, 0.3395], ["H", 0.0, 0.8333, 0.3395], ["H", 1.0, 0.3333, 0.3395], ["Ga", 0.0121, 0.5058, 0.9968], ["Ga", 0.1778, 0.8311, 0.0032], ["Ga", 0.015, 0.9941, 0.9976], ["Ga", 0.1551, 0.3197, 0.9977], ["Ga", 0.3486, 0.6621, 0.0004], ["Ga", 0.3443, 0.1795, 0.9977], ["Ga", 0.5063, 0.5007, 0.0011], ["Ga", 0.6768, 0.8453, 0.998], ["Ga", 0.4969, 0.9998, 0.9984], ["Ga", 0.6777, 0.3421, 0.0003], ["Ga", 0.8301, 0.6661, 0.0134], ["Ga", 0.8317, 0.1727, 0.001], ["N", 0.1799, 0.6639, 0.014], ["N", 0.3362, 0.0077, 0.0136], ["N", 0.1717, 0.1645, 0.0128], ["N", 0.3307, 0.4865, 0.0128], ["N", 0.5074, 0.8377, 0.0131], ["N", 0.5098, 0.3377, 0.0144], ["N", 0.6666, 0.6751, 0.0155], ["N", 0.8471, 0.008, 0.0121], ["N", 0.6636, 0.1678, 0.0134], ["N", 0.8443, 0.5047, 0.0151], ["N", 0.0053, 0.8297, 0.0151], ["N", 0.0004, 0.3371, 0.0134], ["Ga", 0.168, 0.6648, 0.055], ["Ga", 0.3352, 0.0028, 0.0548], ["Ga", 0.1679, 0.1671, 0.0542], ["Ga", 0.3316, 0.4972, 0.0545], ["Ga", 0.5008, 0.8344, 0.0545], ["Ga", 0.5006, 0.3329, 0.0551], ["Ga", 0.6624, 0.6679, 0.0569], ["Ga", 0.8356, 0.0011, 0.054], ["Ga", 0.6655, 0.1659, 0.0548], ["Ga", 0.8349, 0.4962, 0.0565], ["Ga", 0.0043, 0.8375, 0.0568], ["Ga", 0.0008, 0.3341, 0.0546], ["N", 0.0, 0.5, 0.0686], ["N", 0.1667, 0.8333, 0.0686], ["N", 0.0, 0.0, 0.0686], ["N", 0.1667, 0.3333, 0.0686], ["N", 0.3333, 0.6667, 0.0686], ["N", 0.3333, 0.1667, 0.0686], ["N", 0.5, 0.5, 0.0686], ["N", 0.6667, 0.8333, 0.0686], ["N", 0.5, 0.0, 0.0686], ["N", 0.6667, 0.3333, 0.0686], ["N", 0.8333, 0.6667, 0.0686], ["N", 0.8333, 0.1667, 0.0686], ["Ga", 0.0, 0.5, 0.1101], ["Ga", 0.1667, 0.8333, 0.1101], ["Ga", 0.0, 0.0, 0.1101], ["Ga", 0.1667, 0.3333, 0.1101], ["Ga", 0.3333, 0.6667, 0.1101], ["Ga", 0.3333, 0.1667, 0.1101], ["Ga", 0.5, 0.5, 0.1101], ["Ga", 0.6667, 0.8333, 0.1101], ["Ga", 0.5, 0.0, 0.1101], ["Ga", 0.6667, 0.3333, 0.1101], ["Ga", 0.8333, 0.6667, 0.1101], ["Ga", 0.8333, 0.1667, 0.1101], ["N", 0.1667, 0.6667, 0.1237], ["N", 0.3333, 1.0, 0.1237], ["N", 0.1667, 0.1667, 0.1237], ["N", 0.3333, 0.5, 0.1237], ["N", 0.5, 0.8333, 0.1237], ["N", 0.5, 0.3333, 0.1237], ["N", 0.6667, 0.6667, 0.1237], ["N", 0.8333, 1.0, 0.1237], ["N", 0.6667, 0.1667, 0.1237], ["N", 0.8333, 0.5, 0.1237], ["N", 0.0, 0.8333, 0.1237], ["N", 1.0, 0.3333, 0.1237], ["Ga", 0.1667, 0.6667, 0.1652], ["Ga", 0.3333, 1.0, 0.1652], ["Ga", 0.1667, 0.1667, 0.1652], ["Ga", 0.3333, 0.5, 0.1652], ["Ga", 0.5, 0.8333, 0.1652], ["Ga", 0.5, 0.3333, 0.1652], ["Ga", 0.6667, 0.6667, 0.1652], ["Ga", 0.8333, 1.0, 0.1652], ["Ga", 0.6667, 0.1667, 0.1652], ["Ga", 0.8333, 0.5, 0.1652], ["Ga", 0.0, 0.8333, 0.1652], ["Ga", 1.0, 0.3333, 0.1652], ["N", 0.0, 0.5, 0.1788], ["N", 0.1667, 0.8333, 0.1788], ["N", 0.0, 0.0, 0.1788], ["N", 0.1667, 0.3333, 0.1788], ["N", 0.3333, 0.6667, 0.1788], ["N", 0.3333, 0.1667, 0.1788], ["N", 0.5, 0.5, 0.1788], ["N", 0.6667, 0.8333, 0.1788], ["N", 0.5, 0.0, 0.1788], ["N", 0.6667, 0.3333, 0.1788], ["N", 0.8333, 0.6667, 0.1788], ["N", 0.8333, 0.1667, 0.1788], ["Ga", 0.0, 0.5, 0.2203], ["Ga", 0.1667, 0.8333, 0.2203], ["Ga", 0.0, 0.0, 0.2203], ["Ga", 0.1667, 0.3333, 0.2203], ["Ga", 0.3333, 0.6667, 0.2203], ["Ga", 0.3333, 0.1667, 0.2203], ["Ga", 0.5, 0.5, 0.2203], ["Ga", 0.6667, 0.8333, 0.2203], ["Ga", 0.5, 0.0, 0.2203], ["Ga", 0.6667, 0.3333, 0.2203], ["Ga", 0.8333, 0.6667, 0.2203], ["Ga", 0.8333, 0.1667, 0.2203], ["N", 0.1667, 0.6667, 0.2339], ["N", 0.3333, 1.0, 0.2339], ["N", 0.1667, 0.1667, 0.2339], ["N", 0.3333, 0.5, 0.2339], ["N", 0.5, 0.8333, 0.2339], ["N", 0.5, 0.3333, 0.2339], ["N", 0.6667, 0.6667, 0.2339], ["N", 0.8333, 1.0, 0.2339], ["N", 0.6667, 0.1667, 0.2339], ["N", 0.8333, 0.5, 0.2339], ["N", 0.0, 0.8333, 0.2339], ["N", 1.0, 0.3333, 0.2339], ["H", 0.3333, 1.0, 0.2555], ["H", 0.1667, 0.1667, 0.2555], ["H", 0.3333, 0.5, 0.2555], ["H", 0.5, 0.8333, 0.2555], ["H", 0.6667, 0.6667, 0.2555], ["H", 0.6667, 0.1667, 0.2555], ["H", 0.8333, 0.5, 0.2555], ["H", 0.0, 0.8333, 0.2555], ["H", 1.0, 0.3333, 0.2555], ["Hf", 0.125, 0.2293, 0.7896], ["O", 0.515, 0.9816, 0.6362], ["O", 0.196, 0.492, 0.9021], ["O", 0.8082, 0.8638, 0.7139], ["O", 0.5125, 0.1757, 0.7941], ["Hf", 0.3502, 0.5137, 0.6595], ["Hf", 0.1743, 0.8225, 0.877], ["O", 0.0431, 0.0164, 0.7993], ["O", 0.7861, 0.1573, 0.8229], ["O", 0.9302, 0.7531, 0.7528], ["N", 0.8815, 0.0887, 0.9078], ["O", 0.9626, 0.014, 0.632], ["Pr", 0.5828, 0.1794, 0.8401], ["O", 0.392, 0.6397, 0.9626], ["O", 0.7735, 0.465, 0.7685], ["Pr", 0.9215, 0.6896, 0.9509], ["Pr", 0.9848, 0.4986, 0.6813], ["N", 0.2594, 0.8728, 0.7767], ["O", 0.5522, 0.4876, 0.7952], ["O", 0.3494, 0.8971, 0.9008], ["O", 0.7465, 0.68, 0.9186], ["O", 0.9245, 0.1452, 0.7731], ["Pr", 0.5341, 0.486, 0.8621], ["Pr", 0.4694, 0.0159, 0.7483], ["N", 0.3708, 0.2242, 0.9575], ["Hf", 0.0345, 0.1647, 0.6631], ["O", 0.4348, 0.0428, 0.698], ["O", 0.8704, 0.1837, 0.6764], ["O", 0.503, 0.7608, 0.9103], ["O", 0.5054, 0.6836, 0.6851], ["O", 0.6056, 0.9224, 0.7298], ["Hf", 0.8988, 0.0521, 0.9488], ["Pr", 0.8734, 0.8561, 0.8853], ["Hf", 0.589, 0.7323, 0.7221], ["O", 0.9251, 0.0226, 0.8487], ["Hf", 0.2227, 0.135, 0.8527], ["O", 0.668, 0.7423, 0.8565], ["Pr", 0.8448, 0.0994, 0.7253], ["O", 0.4207, 0.233, 0.862], ["O", 0.2857, 0.2228, 0.812], ["Hf", 0.6763, 0.3812, 0.73], ["N", 0.0406, 0.735, 0.6903], ["Hf", 0.0953, 0.9031, 0.7737], ["N", 0.0165, 0.5249, 0.9572], ["O", 0.4408, 0.3927, 0.6816], ["Hf", 0.4324, 0.2952, 0.781], ["O", 0.0734, 0.0128, 0.6812], ["O", 0.4765, 0.2488, 0.7408], ["Hf", 0.1653, 0.448, 0.8586], ["Hf", 0.2441, 0.7839, 0.8137], ["Hf", 0.7361, 0.6303, 0.7706], ["N", 0.3312, 0.6533, 0.6355], ["Hf", 0.8647, 0.1505, 0.8654], ["O", 0.0394, 0.4068, 0.7431], ["Pr", 0.4833, 0.7884, 0.8628], ["O", 0.9871, 0.5307, 0.6356], ["O", 0.6514, 0.0432, 0.8713], ["N", 0.177, 0.2751, 0.8687], ["O", 0.0425, 0.6051, 0.809], ["O", 0.6243, 0.2525, 0.9143], ["Hf", 0.8864, 0.6035, 0.8301], ["O", 0.473, 0.4496, 0.911], ["Pr", 0.8971, 0.3486, 0.7838], ["Pr", 0.9927, 0.8131, 0.6482], ["Pr", 0.6378, 0.1608, 0.668], ["O", 0.6426, 0.5626, 0.7326], ["Pr", 0.2437, 0.6764, 0.9343], ["O", 0.0843, 0.2589, 0.9605], ["Pr", 0.3283, 0.809, 0.6662], ["O", 0.1492, 0.997, 0.8863], ["O", 0.7768, 0.6266, 0.6341], ["O", 0.9682, 0.7308, 0.861], ["Pr", 0.5967, 0.0134, 0.9237], ["O", 0.2042, 0.8624, 0.6324], ["N", 0.0175, 0.9595, 0.9571], ["O", 0.255, 0.9372, 0.8388], ["O", 0.494, 0.5068, 0.632], ["N", 0.7287, 0.406, 0.6892], ["O", 0.5746, 0.528, 0.9644], ["O", 0.1301, 0.2554, 0.7033], ["Pr", 0.4101, 0.5947, 0.7901], ["N", 0.2785, 0.3398, 0.7616], ["Pr", 0.2239, 0.3149, 0.9194], ["O", 0.4555, 0.9809, 0.9602], ["Hf", 0.9924, 0.86, 0.714], ["O", 0.2189, 0.5339, 0.6908], ["N", 0.1483, 0.0099, 0.7386], ["Pr", 0.251, 0.0007, 0.937], ["O", 0.7127, 0.4316, 0.8413], ["O", 0.9536, 0.357, 0.8685], ["N", 0.7015, 0.8675, 0.9578], ["O", 0.4321, 0.7999, 0.8128], ["O", 0.722, 0.2239, 0.7399], ["Hf", 0.5514, 0.3567, 0.9384], ["Hf", 0.5796, 0.681, 0.9387], ["O", 0.8443, 0.7253, 0.8075], ["Pr", 0.8021, 0.9435, 0.8067], ["N", 0.1753, 0.3261, 0.64], ["Hf", 0.6216, 0.4579, 0.6575], ["O", 0.1183, 0.3786, 0.8123], ["O", 0.7993, 0.1639, 0.9616], ["O", 0.0639, 0.7363, 0.9128], ["O", 0.1662, 0.8109, 0.9648], ["N", 0.6008, 0.2968, 0.635], ["O", 0.2168, 0.6805, 0.8571], ["Hf", 0.213, 0.4333, 0.7276], ["O", 0.7197, 0.3928, 0.9623], ["Pr", 0.3044, 0.1735, 0.7026], ["Pr", 0.8761, 0.3478, 0.9287], ["O", 0.3899, 0.6176, 0.7417], ["O", 0.3759, 0.5509, 0.8447], ["O", 0.6477, 0.7544, 0.7728]]}, "structure_after_r2scan": {"lattice_angstrom": [[9.567, 5.524, 0.0], [-9.567, 5.524, 0.0], [0.0, 0.0, 47.159]], "sites_fractional": [["Ga", 0.9997, 0.5076, 0.599], ["Ga", 0.1765, 0.8354, 0.5955], ["Ga", 0.9985, 0.0046, 0.5955], ["Ga", 0.1729, 0.3375, 0.6004], ["Ga", 0.3304, 0.6632, 0.5966], ["Ga", 0.3378, 0.1707, 0.5899], ["Ga", 0.4951, 0.5024, 0.5938], ["Ga", 0.6608, 0.8316, 0.5888], ["Ga", 0.5037, 0.9992, 0.598], ["Ga", 0.6595, 0.3317, 0.5974], ["Ga", 0.8231, 0.6571, 0.5961], ["Ga", 0.8343, 0.1711, 0.5884], ["N", 0.1656, 0.6668, 0.5813], ["N", 0.341, 0.0045, 0.5815], ["N", 0.1669, 0.1676, 0.5821], ["N", 0.3283, 0.4971, 0.5806], ["N", 0.497, 0.8342, 0.5807], ["N", 0.4995, 0.3381, 0.5799], ["N", 0.6661, 0.6685, 0.5803], ["N", 0.8306, 0.0005, 0.5806], ["N", 0.6653, 0.1672, 0.5817], ["N", 0.8288, 0.4958, 0.582], ["N", 0.9984, 0.8323, 0.5843], ["N", 0.004, 0.338, 0.5837], ["Ga", 0.1663, 0.666, 0.5406], ["Ga", 0.3344, 0.9995, 0.5398], ["Ga", 0.1665, 0.1683, 0.5402], ["Ga", 0.3321, 0.4995, 0.5403], ["Ga", 0.4973, 0.833, 0.5396], ["Ga", 0.5012, 0.3351, 0.5392], ["Ga", 0.6669, 0.6654, 0.5391], ["Ga", 0.8338, 0.9998, 0.5385], ["Ga", 0.6643, 0.1669, 0.5399], ["Ga", 0.8332, 0.499, 0.541], ["Ga", 0.9998, 0.8322, 0.5414], ["Ga", 0.0041, 0.3377, 0.5408], ["N", 0.0, 0.5, 0.5263], ["N", 0.1667, 0.8333, 0.5263], ["N", 0.0, 0.0, 0.5263], ["N", 0.1667, 0.3333, 0.5263], ["N", 0.3333, 0.6667, 0.5263], ["N", 0.3333, 0.1667, 0.5263], ["N", 0.5, 0.5, 0.5263], ["N", 0.6667, 0.8333, 0.5263], ["N", 0.5, 0.0, 0.5263], ["N", 0.6667, 0.3333, 0.5263], ["N", 0.8333, 0.6667, 0.5263], ["N", 0.8333, 0.1667, 0.5263], ["Ga", 0.0, 0.5, 0.4848], ["Ga", 0.1667, 0.8333, 0.4848], ["Ga", 0.0, 0.0, 0.4848], ["Ga", 0.1667, 0.3333, 0.4848], ["Ga", 0.3333, 0.6667, 0.4848], ["Ga", 0.3333, 0.1667, 0.4848], ["Ga", 0.5, 0.5, 0.4848], ["Ga", 0.6667, 0.8333, 0.4848], ["Ga", 0.5, 0.0, 0.4848], ["Ga", 0.6667, 0.3333, 0.4848], ["Ga", 0.8333, 0.6667, 0.4848], ["Ga", 0.8333, 0.1667, 0.4848], ["N", 0.1667, 0.6667, 0.4712], ["N", 0.3333, 1.0, 0.4712], ["N", 0.1667, 0.1667, 0.4712], ["N", 0.3333, 0.5, 0.4712], ["N", 0.5, 0.8333, 0.4712], ["N", 0.5, 0.3333, 0.4712], ["N", 0.6667, 0.6667, 0.4712], ["N", 0.8333, 1.0, 0.4712], ["N", 0.6667, 0.1667, 0.4712], ["N", 0.8333, 0.5, 0.4712], ["N", 0.0, 0.8333, 0.4712], ["N", 1.0, 0.3333, 0.4712], ["Ga", 0.1667, 0.6667, 0.4297], ["Ga", 0.3333, 1.0, 0.4297], ["Ga", 0.1667, 0.1667, 0.4297], ["Ga", 0.3333, 0.5, 0.4297], ["Ga", 0.5, 0.8333, 0.4297], ["Ga", 0.5, 0.3333, 0.4297], ["Ga", 0.6667, 0.6667, 0.4297], ["Ga", 0.8333, 1.0, 0.4297], ["Ga", 0.6667, 0.1667, 0.4297], ["Ga", 0.8333, 0.5, 0.4297], ["Ga", 0.0, 0.8333, 0.4297], ["Ga", 1.0, 0.3333, 0.4297], ["N", 0.0, 0.5, 0.4162], ["N", 0.1667, 0.8333, 0.4162], ["N", 0.0, 0.0, 0.4162], ["N", 0.1667, 0.3333, 0.4162], ["N", 0.3333, 0.6667, 0.4162], ["N", 0.3333, 0.1667, 0.4162], ["N", 0.5, 0.5, 0.4162], ["N", 0.6667, 0.8333, 0.4162], ["N", 0.5, 0.0, 0.4162], ["N", 0.6667, 0.3333, 0.4162], ["N", 0.8333, 0.6667, 0.4162], ["N", 0.8333, 0.1667, 0.4162], ["Ga", 0.0, 0.5, 0.3747], ["Ga", 0.1667, 0.8333, 0.3747], ["Ga", 0.0, 0.0, 0.3747], ["Ga", 0.1667, 0.3333, 0.3747], ["Ga", 0.3333, 0.6667, 0.3747], ["Ga", 0.3333, 0.1667, 0.3747], ["Ga", 0.5, 0.5, 0.3747], ["Ga", 0.6667, 0.8333, 0.3747], ["Ga", 0.5, 0.0, 0.3747], ["Ga", 0.6667, 0.3333, 0.3747], ["Ga", 0.8333, 0.6667, 0.3747], ["Ga", 0.8333, 0.1667, 0.3747], ["N", 0.1667, 0.6667, 0.3611], ["N", 0.3333, 1.0, 0.3611], ["N", 0.1667, 0.1667, 0.3611], ["N", 0.3333, 0.5, 0.3611], ["N", 0.5, 0.8333, 0.3611], ["N", 0.5, 0.3333, 0.3611], ["N", 0.6667, 0.6667, 0.3611], ["N", 0.8333, 1.0, 0.3611], ["N", 0.6667, 0.1667, 0.3611], ["N", 0.8333, 0.5, 0.3611], ["N", 0.0, 0.8333, 0.3611], ["N", 1.0, 0.3333, 0.3611], ["H", 0.3333, 1.0, 0.3395], ["H", 0.1667, 0.1667, 0.3395], ["H", 0.3333, 0.5, 0.3395], ["H", 0.5, 0.8333, 0.3395], ["H", 0.6667, 0.6667, 0.3395], ["H", 0.6667, 0.1667, 0.3395], ["H", 0.8333, 0.5, 0.3395], ["H", 0.0, 0.8333, 0.3395], ["H", 1.0, 0.3333, 0.3395], ["Ga", 0.0092, 0.5018, 0.9966], ["Ga", 0.1735, 0.8278, 0.0023], ["Ga", 0.0119, 0.9918, 0.9969], ["Ga", 0.1499, 0.3154, 0.9967], ["Ga", 0.342, 0.6609, 0.0007], ["Ga", 0.3392, 0.1743, 0.9965], ["Ga", 0.4974, 0.4953, 0.0004], ["Ga", 0.6705, 0.844, 0.9985], ["Ga", 0.4914, 0.9968, 0.9975], ["Ga", 0.6744, 0.3424, 0.9991], ["Ga", 0.8278, 0.6645, 0.0134], ["Ga", 0.8277, 0.1706, 0.0003], ["N", 0.1749, 0.6618, 0.0142], ["N", 0.3316, 0.0039, 0.0134], ["N", 0.1686, 0.1625, 0.0124], ["N", 0.3252, 0.4845, 0.0129], ["N", 0.5024, 0.8364, 0.0135], ["N", 0.5053, 0.3346, 0.0136], ["N", 0.6621, 0.6705, 0.0143], ["N", 0.8431, 0.0058, 0.012], ["N", 0.6596, 0.1671, 0.0126], ["N", 0.8411, 0.5025, 0.0148], ["N", 0.0026, 0.8281, 0.015], ["N", 0.9969, 0.333, 0.0131], ["Ga", 0.1674, 0.6649, 0.0549], ["Ga", 0.3346, 0.0024, 0.0544], ["Ga", 0.1678, 0.1671, 0.0537], ["Ga", 0.3305, 0.4966, 0.0543], ["Ga", 0.4999, 0.8346, 0.0545], ["Ga", 0.5, 0.3323, 0.0545], ["Ga", 0.6613, 0.6674, 0.0563], ["Ga", 0.8356, 0.0014, 0.0538], ["Ga", 0.6647, 0.1658, 0.0542], ["Ga", 0.8347, 0.4957, 0.0562], ["Ga", 0.0044, 0.8374, 0.0564], ["Ga", 0.0006, 0.3336, 0.0542], ["N", 0.0, 0.5, 0.0686], ["N", 0.1667, 0.8333, 0.0686], ["N", 0.0, 0.0, 0.0686], ["N", 0.1667, 0.3333, 0.0686], ["N", 0.3333, 0.6667, 0.0686], ["N", 0.3333, 0.1667, 0.0686], ["N", 0.5, 0.5, 0.0686], ["N", 0.6667, 0.8333, 0.0686], ["N", 0.5, 0.0, 0.0686], ["N", 0.6667, 0.3333, 0.0686], ["N", 0.8333, 0.6667, 0.0686], ["N", 0.8333, 0.1667, 0.0686], ["Ga", 0.0, 0.5, 0.1101], ["Ga", 0.1667, 0.8333, 0.1101], ["Ga", 0.0, 0.0, 0.1101], ["Ga", 0.1667, 0.3333, 0.1101], ["Ga", 0.3333, 0.6667, 0.1101], ["Ga", 0.3333, 0.1667, 0.1101], ["Ga", 0.5, 0.5, 0.1101], ["Ga", 0.6667, 0.8333, 0.1101], ["Ga", 0.5, 0.0, 0.1101], ["Ga", 0.6667, 0.3333, 0.1101], ["Ga", 0.8333, 0.6667, 0.1101], ["Ga", 0.8333, 0.1667, 0.1101], ["N", 0.1667, 0.6667, 0.1237], ["N", 0.3333, 1.0, 0.1237], ["N", 0.1667, 0.1667, 0.1237], ["N", 0.3333, 0.5, 0.1237], ["N", 0.5, 0.8333, 0.1237], ["N", 0.5, 0.3333, 0.1237], ["N", 0.6667, 0.6667, 0.1237], ["N", 0.8333, 1.0, 0.1237], ["N", 0.6667, 0.1667, 0.1237], ["N", 0.8333, 0.5, 0.1237], ["N", 0.0, 0.8333, 0.1237], ["N", 1.0, 0.3333, 0.1237], ["Ga", 0.1667, 0.6667, 0.1652], ["Ga", 0.3333, 1.0, 0.1652], ["Ga", 0.1667, 0.1667, 0.1652], ["Ga", 0.3333, 0.5, 0.1652], ["Ga", 0.5, 0.8333, 0.1652], ["Ga", 0.5, 0.3333, 0.1652], ["Ga", 0.6667, 0.6667, 0.1652], ["Ga", 0.8333, 1.0, 0.1652], ["Ga", 0.6667, 0.1667, 0.1652], ["Ga", 0.8333, 0.5, 0.1652], ["Ga", 0.0, 0.8333, 0.1652], ["Ga", 1.0, 0.3333, 0.1652], ["N", 0.0, 0.5, 0.1788], ["N", 0.1667, 0.8333, 0.1788], ["N", 0.0, 0.0, 0.1788], ["N", 0.1667, 0.3333, 0.1788], ["N", 0.3333, 0.6667, 0.1788], ["N", 0.3333, 0.1667, 0.1788], ["N", 0.5, 0.5, 0.1788], ["N", 0.6667, 0.8333, 0.1788], ["N", 0.5, 0.0, 0.1788], ["N", 0.6667, 0.3333, 0.1788], ["N", 0.8333, 0.6667, 0.1788], ["N", 0.8333, 0.1667, 0.1788], ["Ga", 0.0, 0.5, 0.2203], ["Ga", 0.1667, 0.8333, 0.2203], ["Ga", 0.0, 0.0, 0.2203], ["Ga", 0.1667, 0.3333, 0.2203], ["Ga", 0.3333, 0.6667, 0.2203], ["Ga", 0.3333, 0.1667, 0.2203], ["Ga", 0.5, 0.5, 0.2203], ["Ga", 0.6667, 0.8333, 0.2203], ["Ga", 0.5, 0.0, 0.2203], ["Ga", 0.6667, 0.3333, 0.2203], ["Ga", 0.8333, 0.6667, 0.2203], ["Ga", 0.8333, 0.1667, 0.2203], ["N", 0.1667, 0.6667, 0.2339], ["N", 0.3333, 1.0, 0.2339], ["N", 0.1667, 0.1667, 0.2339], ["N", 0.3333, 0.5, 0.2339], ["N", 0.5, 0.8333, 0.2339], ["N", 0.5, 0.3333, 0.2339], ["N", 0.6667, 0.6667, 0.2339], ["N", 0.8333, 1.0, 0.2339], ["N", 0.6667, 0.1667, 0.2339], ["N", 0.8333, 0.5, 0.2339], ["N", 0.0, 0.8333, 0.2339], ["N", 1.0, 0.3333, 0.2339], ["H", 0.3333, 1.0, 0.2555], ["H", 0.1667, 0.1667, 0.2555], ["H", 0.3333, 0.5, 0.2555], ["H", 0.5, 0.8333, 0.2555], ["H", 0.6667, 0.6667, 0.2555], ["H", 0.6667, 0.1667, 0.2555], ["H", 0.8333, 0.5, 0.2555], ["H", 0.0, 0.8333, 0.2555], ["H", 1.0, 0.3333, 0.2555], ["Hf", 0.1366, 0.2497, 0.7915], ["O", 0.5316, 0.9888, 0.6356], ["O", 0.1812, 0.4713, 0.9015], ["O", 0.8262, 0.8903, 0.7155], ["O", 0.4767, 0.1525, 0.7893], ["Hf", 0.3605, 0.5225, 0.6597], ["Hf", 0.1464, 0.7981, 0.8756], ["O", 0.0739, 0.0433, 0.8061], ["O", 0.7758, 0.1458, 0.8192], ["O", 0.9483, 0.8033, 0.7584], ["N", 0.8559, 0.0743, 0.9073], ["O", 0.9711, 0.0195, 0.6333], ["Pr", 0.5594, 0.1501, 0.8353], ["O", 0.3801, 0.6435, 0.9632], ["O", 0.7897, 0.4863, 0.7672], ["Pr", 0.9111, 0.6736, 0.9507], ["Pr", 0.9938, 0.5146, 0.6835], ["N", 0.245, 0.8333, 0.7746], ["O", 0.5618, 0.4981, 0.7909], ["O", 0.3221, 0.8787, 0.8999], ["O", 0.7308, 0.6718, 0.9221], ["O", 0.9434, 0.1504, 0.7715], ["Pr", 0.4759, 0.4266, 0.8563], ["Pr", 0.4501, 0.0162, 0.7465], ["N", 0.3597, 0.2068, 0.9561], ["Hf", 0.0443, 0.1747, 0.6642], ["O", 0.4386, 0.0519, 0.6948], ["O", 0.8796, 0.1949, 0.6764], ["O", 0.486, 0.7509, 0.9109], ["O", 0.5146, 0.705, 0.684], ["O", 0.6062, 0.9371, 0.7278], ["Hf", 0.8845, 0.0406, 0.9479], ["Pr", 0.8397, 0.8146, 0.8831], ["Hf", 0.6002, 0.7518, 0.7215], ["O", 0.8837, 0.9897, 0.8491], ["Hf", 0.1863, 0.1004, 0.848], ["O", 0.631, 0.6835, 0.8592], ["Pr", 0.8449, 0.1168, 0.7255], ["O", 0.3837, 0.1709, 0.8577], ["O", 0.3088, 0.2608, 0.813], ["Hf", 0.6882, 0.3978, 0.7296], ["N", 0.0335, 0.744, 0.6943], ["Hf", 0.1304, 0.9261, 0.7777], ["N", 0.0106, 0.5126, 0.9572], ["O", 0.4575, 0.4119, 0.6813], ["Hf", 0.4326, 0.3055, 0.7783], ["O", 0.0877, 0.0253, 0.6831], ["O", 0.4876, 0.2709, 0.7381], ["Hf", 0.1448, 0.4307, 0.8581], ["Hf", 0.2151, 0.743, 0.8125], ["Hf", 0.7491, 0.6491, 0.7697], ["N", 0.3437, 0.659, 0.6345], ["Hf", 0.8341, 0.1253, 0.865], ["O", 0.038, 0.4126, 0.7399], ["Pr", 0.4666, 0.7569, 0.8622], ["O", 0.9921, 0.5334, 0.6364], ["O", 0.6229, 0.0194, 0.8686], ["N", 0.1659, 0.2577, 0.865], ["O", 0.0048, 0.5743, 0.8101], ["O", 0.6192, 0.2383, 0.9159], ["Hf", 0.848, 0.5792, 0.8294], ["O", 0.4481, 0.4046, 0.9061], ["Pr", 0.8951, 0.3498, 0.7833], ["Pr", 0.0038, 0.8251, 0.6512], ["Pr", 0.6474, 0.1707, 0.6685], ["O", 0.6663, 0.5885, 0.7305], ["Pr", 0.2304, 0.6637, 0.9326], ["O", 0.0762, 0.2483, 0.9596], ["Pr", 0.3502, 0.818, 0.6662], ["O", 0.1171, 0.9695, 0.883], ["O", 0.7901, 0.641, 0.6349], ["O", 0.9323, 0.6833, 0.863], ["Pr", 0.5801, 0.0008, 0.9226], ["O", 0.2104, 0.8643, 0.6335], ["N", 0.0062, 0.9498, 0.9568], ["O", 0.1905, 0.8879, 0.8324], ["O", 0.505, 0.516, 0.6317], ["N", 0.7382, 0.4105, 0.6884], ["O", 0.5325, 0.507, 0.9623], ["O", 0.1491, 0.2727, 0.7022], ["Pr", 0.4264, 0.6106, 0.7884], ["N", 0.2824, 0.358, 0.7619], ["Pr", 0.2077, 0.2895, 0.9169], ["O", 0.4422, 0.9734, 0.9598], ["Hf", 0.0126, 0.8858, 0.7177], ["O", 0.2289, 0.5501, 0.6899], ["N", 0.1956, 0.0273, 0.7414], ["Pr", 0.2349, 0.9838, 0.9354], ["O", 0.6758, 0.3965, 0.8369], ["O", 0.9333, 0.3336, 0.8687], ["N", 0.6859, 0.8664, 0.9585], ["O", 0.4175, 0.7908, 0.8143], ["O", 0.7249, 0.2362, 0.7406], ["Hf", 0.5379, 0.3445, 0.9369], ["Hf", 0.5661, 0.6802, 0.94], ["O", 0.8288, 0.7241, 0.8096], ["Pr", 0.8172, 0.9573, 0.8028], ["N", 0.186, 0.3299, 0.6399], ["Hf", 0.6341, 0.4681, 0.6574], ["O", 0.1029, 0.3871, 0.811], ["O", 0.7935, 0.1597, 0.9611], ["O", 0.0448, 0.7156, 0.9121], ["O", 0.1567, 0.7994, 0.9643], ["N", 0.6021, 0.3019, 0.6348], ["O", 0.2006, 0.6612, 0.857], ["Hf", 0.2195, 0.4465, 0.7272], ["O", 0.7143, 0.407, 0.9615], ["Pr", 0.3205, 0.1872, 0.7009], ["Pr", 0.8692, 0.3365, 0.9273], ["O", 0.4011, 0.6301, 0.7398], ["O", 0.3497, 0.5315, 0.8413], ["O", 0.6553, 0.7711, 0.7713]]}, "definitions": "The barrier for holes is the channel's valence edge less the insulator's, and that for electrons is the insulator's conduction edge less the channel's. By our own rule, the glass's valence edge passes over one filled level for every 20 anions, which in oxides usually puts it 0.2 to 0.7 eV under the highest, and with nitrogen can put it further. Its conduction edge passes over up to as many empty levels that are spread over fewer than ten atoms.", "run_times": ["r²SCAN and HSE06 on the channel's crystal in our DFT code (4 atoms): 11 s on 16 vCPUs (Intel Xeon).", "melt, quench and vibrations of the glass with PET-MAD, 6 runs (98 atoms): 1,657 to 2,570 s each on 4 vCPUs (AMD EPYC).", "r²SCAN relaxation of the glass in our DFT code, 6 runs (98 atoms): 226 to 1,152 s each on 16 vCPUs (Intel Xeon).", "levels of the glass in our DFT code, once with HSE06 and twice with dielectric-dependent PBE0, 6 runs (98 atoms): 618 to 1,307 s each on 16 vCPUs (Intel Xeon).", "melt and quench of the insulator on the channel with PET-MAD, 10 runs (280 atoms): 1,092 to 2,115 s each on 16 vCPUs (AMD EPYC).", "r²SCAN relaxation of the stack in our DFT code, 10 runs (370 atoms): 598 to 1,715 s each on 16 vCPUs (Intel Xeon)."]}